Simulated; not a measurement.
{"formula": "TaNbMnRu", "space_group": "P4mm", "property": "orbital make-up of the electronic states", "method": {"name": "r²SCAN, with Löwdin's projections of the states", "program": "our DFT code", "known_error": "In our tests on 61 crystals, our DFT code and VASP agreed within 0.05 eV on a centre and 1 point on a share nine times in ten, but another choice of orbitals often changes a share by 10 to 60% of itself, and typically moves a centre by 0.1 eV, or by 0.3 for an early metal's d and 0.7 for a metal's p."}, "notes": ["Our DFT code projects the states on free atoms' orbitals, made orthogonal by Löwdin's method, and our own script averages over energy, so counts and shares are approximate.", "A shell's centre is the mean energy of the middle 80% of its filled states, over all its element's atoms, and its marks are the means around their 10% and 90% points. Its count includes its share of the bonds, so a formally empty shell has one too.", "Energies are from the Fermi level, and states are counted down to −12 eV, or −17 for Ta 5d and Nb 4d. A shell may have gaps between its marks, so its centre is a mean and needn't be a level. Weight in a distant band can pull a mark far out, and the centre too.", "Densities of states are of both spins, and are converged to about 5%, except beside narrow peaks and in dips. Those at the Fermi level are averaged over about 0.1 eV, so beside a steep edge they take in its tail.", "The rest of the states lies in shells that aren't named, such as most elements' outer s, or in no orbital, as between the atoms. Most metals' empty p shells aren't projected on, so their neighbours' counts and shares take in part of that weight.", "These states are calculated without spin–orbit coupling, which would split Ta 5d."], "values": {"filled_shells": {"Ta 5d": {"electrons_per_atom": 3.9, "centre_eV": -3.57, "lower_mark_eV": -5.4, "upper_mark_eV": -1.5}, "Nb 4d": {"electrons_per_atom": 4.2, "centre_eV": -3.26, "lower_mark_eV": -5.2, "upper_mark_eV": -1.1}, "Mn 3d": {"electrons_per_atom": 5.9, "centre_eV": -2.45, "lower_mark_eV": -4.1, "upper_mark_eV": -1.3}, "Ru 4d": {"electrons_per_atom": 7.3, "centre_eV": -3.59, "lower_mark_eV": -5.3, "upper_mark_eV": -1.8}}, "states_at_the_fermi_level_per_eV_per_atom": 0.44, "mean_states_per_eV_per_atom_in_ranges_from_the_fermi_level": {"−1.5 to 0 eV": 0.43, "−0.3 to 0 eV": 0.37, "0 to 0.3 eV": 0.93, "0 to 1.5 eV": 1.61}, "shares_at_the_fermi_level_percent": {"Nb 4d": 36, "Ru 4d": 24, "Ta 5d": 18, "Mn 3d": 16, "the rest": 7}, "states_at_the_fermi_level_per_eV_per_atom_of_its_element": {"Ta 5d": 0.31, "Nb 4d": 0.63, "Mn 3d": 0.29, "Ru 4d": 0.42}}, "structure": {"cell": {"a": 3.086, "c": 6.272}, "sites": [["Ta", "1a", 0, 0, 0], ["Nb", "1a", 0, 0, 0.4744], ["Mn", "1b", 0.5, 0.5, 0.235], ["Ru", "1b", 0.5, 0.5, 0.7449]], "relaxed_in": "r²SCAN", "starting_structure": "a calculated one from the Alexandria database"}, "ground_state": {"method": "r²SCAN", "program": "our DFT code", "energy_above_hull_meV_per_atom": 63, "magnetic_order": "none"}, "notes_on_the_results": {"notes": ["Within 1.5 eV of the Fermi level the density of states, per eV and atom and averaged over about 0.1 eV, is highest (2.18) at +0.60 eV. Within 1.5 eV of the Fermi level it is lowest (0.20) at −0.80 eV."]}, "run_times": {"this_property": ["Our DFT code, r²SCAN single point with density of states (4 atoms, 864 k-points, 4,851-point k-mesh for the density of states): 43 s on 4 vCPUs (AMD EPYC)."]}}